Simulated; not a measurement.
{"formula": "KAgF3", "space_group": "Pnma", "property": "electronic permittivity and Born charges", "method": {"name": "HSE06 perturbation theory, with the ions held, on the structure from r²SCAN, in its magnetic order", "program": "dft", "known_error": "In our tests of HSE06 on 15 magnetic insulators, beside four in which it gave no value or didn't finish, the electronic permittivity was typically 6% from the measured one, and no crystal's mean error was much over 10%, except in two compounds of Eu, whose values were 20 and 51% too high, but no tested crystal had a moment on a 4d or 5d metal."}, "notes": ["The indices and the reflectance, at normal incidence, hold well below the gap and above the vibrations, and the polarisability is by Clausius and Mossotti's relation. A single permittivity is a mean over directions, and the single index and the reflectance follow from the mean electronic permittivity. The principal indices are listed lowest first, and the birefringence is their spread.", "Tensors have x along a and y in the plane of a and b, and a Born tensor is that of the atom at its site's listed position, with a row for each direction of the field. An element's sites are numbered in the structure's order.", "The structure's stability wasn't tested in HSE06.", "The remaining notes are on the crystal's structure and ground state.", "r²SCAN can choose the wrong magnetic order, or give one to a crystal that really has none."], "caution": "Some of these results are doubtful; see the notes after them.", "structure": {"cell": {"a": 6.371, "b": 8.358, "c": 6.039}, "sites": [["K", "4c", 0.0553, 0.25, 0.5113], ["Ag", "4a", 0, 0, 0], ["F", "4c", -0.0166, 0.25, 0.067], ["F", "8d", 0.1869, 0.5347, 0.2785]], "relaxed_in": "r²SCAN", "starting_structure": "a measured one from the Crystallography Open Database"}, "values": {"electronic_permittivity": 3.23, "refractive_index": 1.8, "principal_refractive_indices": [1.698, 1.754, 1.931], "birefringence": 0.233, "reflectance_below_the_gap": 0.081, "electronic_polarisability_Å3_per_formula_unit": 8.18, "electronic_permittivity_tensor": [[2.88, 0, 0], [0, 3.73, 0], [0, 0, 3.08]], "born_charges_e": [{"site": "K", "mean": 1.19, "tensor": [[1.14, 0, 0.07], [0, 1.19, 0], [-0.2, 0, 1.23]]}, {"site": "Ag", "mean": 2.34, "tensor": [[1.99, -0.16, 0.44], [-0.15, 2.63, 0.17], [0.22, -0.13, 2.39]]}, {"site": "F1", "mean": -1.21, "tensor": [[-0.68, 0, 0.1], [0, -2.25, 0], [0.14, 0, -0.68]]}, {"site": "F2", "mean": -1.16, "tensor": [[-1.23, -0.05, -0.6], [-0.02, -0.79, -0.04], [-0.45, -0.11, -1.47]]}]}, "ground_state": {"method": "r²SCAN", "program": "dft", "energy_above_hull_meV_per_atom": 0, "magnetic_order": "antiferromagnetic"}, "notes_on_the_results": {"notes": ["Where the gap without exact exchange is narrow or closed, as it is here, HSE06's electronic permittivity can be far off.", "The remaining notes are on the crystal's structure and ground state.", "The crystal's relaxation moved far from the starting structure.", "Without a U, the gap in r²SCAN of a compound with moments on an open d shell can be several times too narrow."]}, "run_times": {"this_property": ["HSE06 single point (20 atoms, 24 k-points, spin-polarised): 45 s on 16 vCPUs (AMD EPYC).", "HSE06 DFPT permittivity and Born charges with their ground state (20 atoms, 24 k-points, further k-points of its own for the field's response, spin-polarised): 16 min on 32 vCPUs (Intel Xeon).", "Together these used 8.7 vCPU-hours."]}}